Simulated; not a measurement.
{"formula": "ScZr2Al", "space_group": "I4/mmm", "property": "plasma frequency and Fermi velocity", "method": {"name": "r²SCAN", "program": "The DFT code and BoltzTraP2 26.3.1", "known_error": "In our tests on 28 metals, its plasma frequencies missed the measured ones by 13% in the median and were mostly too high, most of all in the magnets Fe and FeSn, at 1.7 and 2.6 times the measured."}, "notes": ["BoltzTraP2 interpolated the bands from 726 irreducible k-points. The sums over the Fermi surface are at 300 K, without spin–orbit coupling. The plasma frequency is Drude's, unscreened. All electrons are taken to have one mean free path λ, which isn't calculated. Correlations that make electrons heavier are left out.", "These are the figures of the magnetic order that is given, and can change much with that order."], "caution": "The crystal's structure or ground state is in some doubt; see the notes after the results.", "structure": {"cell": {"a": 4.324, "c": 9.055}, "sites": [["Sc", "2a", 0, 0, 0], ["Zr", "4d", 0, 0.5, 0.25], ["Al", "2b", 0, 0, 0.5]], "relaxed_in": "r²SCAN", "starting_structure": "a calculated one from the Alexandria database"}, "values": {"plasma_frequency_eV": 3.59, "rms_fermi_velocity_1e5_m_per_s": 3.61, "resistivity_times_mean_free_path_1e-16_ohm_m2": 14.8, "lowest_plasma_frequency_eV": 2.8, "highest_plasma_frequency_eV": 3.93, "resistivity_times_mean_free_path_along_best_axis_1e-16_ohm_m2": 12.1, "resistivity_times_mean_free_path_along_worst_axis_1e-16_ohm_m2": 26.6}, "ground_state": {"method": "r²SCAN", "program": "dft", "energy_above_hull_meV_per_atom": 44, "magnetic_order": "antiferromagnetic"}, "notes_on_the_results": {"notes": ["The plasma frequency is 3.93 eV in the ab plane and 2.80 along c, with a root mean square of 3.59. On their own k-mesh, these sums have 0.80 states per eV and atom at the Fermi level.", "The resistivity times λ is 12.1 × 10⁻¹⁶ Ω m² in the ab plane and 26.6 along c, with a harmonic mean of 14.8.", "The remaining notes are on the crystal's structure and ground state.", "Another structure of this formula, one from Alexandria in space group P4/mmm, lies 12 meV per atom below the crystal.", "DFT often gives a metal weak moments that the real one lacks, so this one's may not be real."]}, "run_times": {"this_property": ["r²SCAN single point with band energies, 7 runs (8 atoms, 1,600 k-points, spin-polarised): from 29 s (bands at 56 k-points) to 78 s (bands at 726 k-points) on 16 vCPUs (Intel Xeon), summing to 5.9 min.", "BoltzTraP2, band interpolation and Boltzmann transport, 4 runs (8 atoms, 12 bands): from 4 s (56 irreducible k-points) to 7 s (726 irreducible k-points) on 4 vCPUs (AMD EPYC), summing to 22 s.", "Together these used 95 vCPU-minutes."]}}